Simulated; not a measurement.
{"formula": "C10H8N2OS2", "space_group": "P-1", "property": "Bader charges", "method": {"name": "r²SCAN+rVV10, with Bader's analysis of the density", "program": "our DFT code", "known_error": "In our tests on over 100 crystals, our DFT code's and VASP's mean charges of an element differed by 0.01 e in the median, and by about 0.3 e at most, in perchlorates, where our DFT code's match a calculation with all the electrons."}, "notes": ["Sites are numbered by element in the order of the structure's list, and are given only where an element's atoms differ by 0.05 e or more.", "A Bader charge is not an oxidation state: in a salt it's usually smaller, and in an alloy it also counts how the atoms share the space.", "Our own script averages the atoms' charges, and gives any maximum of the density on a bond between two like atoms of a non-metal or metalloid to those atoms.", "The remaining notes are on the crystal's structure and ground state.", "In a crystal of molecules, the gap in r²SCAN+rVV10 was typically 35 to 45% narrower than by G₀W₀ in our tests."], "values": {"mean_charges_e": {"C": 0.06, "H": 0.08, "O": -1.17, "N": -0.51, "S": 0.5}, "charges_of_unlike_sites_e": {"C1": 1.0, "C2": 0.5, "C3": -0.05, "C4": -0.49, "C5": -0.05, "C6": -0.04, "C7": -0.04, "C8": -0.05, "C9": -0.18, "C10": -0.03, "H1": 0.08, "H2": 0.07, "H3": 0.11, "H4": 0.06, "H5": 0.11, "H6": 0.09, "H7": 0.07, "H8": 0.05, "N1": -0.44, "N2": -0.59, "S1": 0.61, "S2": 0.38}, "mean_basin_volumes_Å3": {"C": 10.0, "H": 6.0, "O": 16.9, "N": 14.3, "S": 22.5}}, "structure": {"cell": {"a": 7.273, "b": 7.203, "c": 9.667, "alpha": 107.87, "beta": 90.39, "gamma": 88.97}, "sites": [["C", "2i", 0.0016, 0.2147, 0.3976], ["C", "2i", 0.0089, 0.277, 0.5572], ["C", "2i", 0.128, 0.1695, 0.1536], ["C", "2i", 0.1403, 0.7512, 0.3592], ["C", "2i", 0.156, 0.2391, 0.3045], ["C", "2i", 0.2664, 0.1782, 0.058], ["C", "2i", 0.3257, 0.3203, 0.3572], ["C", "2i", 0.4352, 0.2583, 0.1122], ["C", "2i", 0.4621, 0.833, 0.2546], ["C", "2i", 0.4641, 0.3291, 0.2613], ["H", "2i", -0.0049, 0.1099, 0.1144], ["H", "2i", 0.2434, 0.1227, 0.9416], ["H", "2i", 0.35, 0.3742, 0.4728], ["H", "2i", 0.3815, 0.9101, 0.1933], ["H", "2i", 0.4071, 0.0946, 0.7144], ["H", "2i", 0.404, 0.6106, 0.6972], ["H", "2i", 0.4869, 0.6807, 0.1918], ["H", "2i", 0.4548, 0.7347, 0.9609], ["O", "2i", 0.1408, 0.8648, 0.6594], ["N", "2i", 0.1352, 0.4013, 0.7771], ["N", "2i", 0.1542, 0.3618, 0.6401], ["S", "2i", 0.0775, 0.6678, 0.182], ["S", "2i", 0.3477, 0.8489, 0.4225]], "relaxed_in": "r²SCAN+rVV10", "starting_structure": "a measured one from the Crystallography Open Database"}, "ground_state": {"method": "r²SCAN+rVV10", "program": "our DFT code", "energy_above_hull_meV_per_atom": 285, "magnetic_order": "none"}, "notes_on_the_results": {"notes": ["The remaining notes are on the crystal's structure and ground state.", "Its volume ends 7% smaller than in the measured structure from which it began. The calculation leaves out thermal and zero-point expansion."]}, "run_times": {"this_property": ["Our DFT code, r²SCAN+rVV10 single point with Bader charges (46 atoms, 90 k-points): 27 s on 16 vCPUs (AMD EPYC)."]}}